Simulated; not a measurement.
{"formula": "Sr2Ni2Ge", "space_group": "C2/c", "property": "plasma frequency and Fermi velocity", "method": {"name": "r²SCAN", "program": "The DFT code and BoltzTraP2 26.3.1", "known_error": "In our tests on 28 metals, its plasma frequencies missed the measured ones by 13% in the median and were mostly too high, most of all in the magnets Fe and FeSn, at 1.7 and 2.6 times the measured."}, "notes": ["BoltzTraP2 interpolated the bands from 5899 irreducible k-points. The sums over the Fermi surface are at 300 K, without spin–orbit coupling. The plasma frequency is Drude's, unscreened. All electrons are taken to have one mean free path λ, which isn't calculated. Correlations that make electrons heavier are left out."], "caution": "The crystal's structure or ground state is in some doubt; see the notes after the results.", "structure": {"cell": {"a": 9.714, "b": 5.815, "c": 7.917, "beta": 101.34}, "sites": [["Sr", "8f", 0.1552, 0.1158, 0.1542], ["Ni", "8f", 0.1102, 0.3833, 0.5038], ["Ge", "4e", 0, 0.5972, 0.25]], "relaxed_in": "r²SCAN", "starting_structure": "a calculated one from the Alexandria database"}, "values": {"plasma_frequency_eV": 2.31, "rms_fermi_velocity_1e5_m_per_s": 2.63, "resistivity_times_mean_free_path_1e-16_ohm_m2": 26.9, "lowest_plasma_frequency_eV": 1.32, "highest_plasma_frequency_eV": 3.51, "resistivity_times_mean_free_path_along_best_axis_1e-16_ohm_m2": 12.6, "resistivity_times_mean_free_path_along_worst_axis_1e-16_ohm_m2": 62.1}, "ground_state": {"method": "r²SCAN", "program": "dft", "energy_above_hull_meV_per_atom": 125, "magnetic_order": "none"}, "notes_on_the_results": {"notes": ["The plasma frequency is 3.51 eV at 2° from c, 1.39 along b and 1.32 at 2° from the normal to the bc plane, with a root mean square of 2.31. On their own k-mesh, these sums have 0.65 states per eV and atom at the Fermi level.", "The resistivity times λ is 12.6 × 10⁻¹⁶ Ω m² along c, 60.9 normal to the bc plane and 62.1 along b, with a harmonic mean of 26.9.", "The remaining notes are on the crystal's structure and ground state.", "Another structure of this formula, one from Alexandria in space group R-3m, lies 54 meV per atom below the crystal."]}, "run_times": {"this_property": ["r²SCAN single point with band energies, 14 runs (10 atoms, 196 k-points): from 14 s (bands at 93 k-points) to 83 s (bands at 1,179 k-points) on 16 vCPUs (Intel Xeon), summing to 10 min.", "BoltzTraP2, band interpolation and Boltzmann transport, 4 runs (10 atoms, 4 bands): from 2 s (93 irreducible k-points) to 17 s (2,076 irreducible k-points) on 4 vCPUs (AMD EPYC), summing to 25 s.", "BoltzTraP2, band interpolation and Boltzmann transport (10 atoms, 4 bands, 5,899 irreducible k-points): 92 s on 32 vCPUs (AMD EPYC).", "Together these used 3.6 vCPU-hours."]}}